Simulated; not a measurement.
{"formula": "Fe2Rh3Cu", "space_group": "P-3m1", "property": "electric field gradients and quadrupole couplings", "method": {"name": "r²SCAN", "program": "dft", "known_error": "In our tests on 74 crystals, none a known magnet or with a U, 83 quadrupole couplings lay typically 10% from the measured ones, but small ones can be far off, and in four salts with nearly degenerate d orbitals Fe's Mössbauer splittings were mostly 1.6 to 3 times too large."}, "notes": ["The gradients are for atoms at rest. Vzz is the tensor's principal value of largest size. A coupling is the size of eQVzz/h, for the isotope's tabulated quadrupole moment Q (Stone, IAEA, INDC(NDS)-0833, 2021). A site's number counts its element's sites in the structure's order.", "The gradients are those of the magnetic state, whose order, uneven filling of the orbitals or slight distortion can give a site a gradient or an asymmetry that the structure's symmetry forbids. Where it makes a site's atoms differ, the largest is given. An NQR line leaves out the hyperfine field of that order, which would split it.", "The remaining notes are on the crystal's structure and ground state.", "r²SCAN puts the magnetic metals Cr, Fe and Co too low in energy beside many of their compounds, so one that has been made can seem unstable, most of all where that element is among its competing phases.", "r²SCAN can give a metal moments that are too large, or that the real one lacks, and can choose the wrong order."], "caution": "The crystal's structure or ground state is in some doubt; see the notes after the results.", "structure": {"cell": {"a": 4.207, "c": 10.305}, "sites": [["Fe", "1a", 0, 0, 0], ["Fe", "1b", 0, 0, 0.5], ["Fe", "2d", "1/3", "2/3", 0.1748], ["Rh", "2c", 0, 0, 0.2467], ["Rh", "2d", "1/3", "2/3", 0.4186], ["Rh", "2d", "1/3", "2/3", 0.9201], ["Cu", "2d", "1/3", "2/3", 0.668]], "relaxed_in": "r²SCAN", "starting_structure": "a guess, made by putting other elements into another crystal's structure, and relaxing or resizing it with learned potentials"}, "values": {"sites": {"Fe1": {"Vzz_1e21_V_per_m2": -0.08, "asymmetry": 0.0}, "Fe2": {"Vzz_1e21_V_per_m2": 2.29, "asymmetry": 0.0}, "Fe3": {"Vzz_1e21_V_per_m2": -0.91, "asymmetry": 0.0}, "Rh1": {"Vzz_1e21_V_per_m2": 1.76, "asymmetry": 0.0}, "Rh2": {"Vzz_1e21_V_per_m2": 0.26, "asymmetry": 0.0}, "Rh3": {"Vzz_1e21_V_per_m2": -0.94, "asymmetry": 0.0}, "Cu": {"Vzz_1e21_V_per_m2": 0.21, "asymmetry": 0.0, "Vzz_axis": "along c (towards a neighbouring Rh)", "isotope": "63Cu", "quadrupole_coupling_size_MHz": 1.12, "highest_NQR_line_MHz": 0.561}}}, "ground_state": {"method": "r²SCAN", "program": "dft", "energy_above_hull_meV_per_atom": 17, "magnetic_order": "ferromagnetic"}, "notes_on_the_results": {"notes": ["By Löwdin's projections, Cu's d orbitals hold 9.70 electrons, and dxy + dx²−y² − (dxz + dyz)/2 − dz² is 0.00, with z along the axis of Vzz. These counts move charge from anions to cations, so they compare only between sites with like neighbours, and to about 0.03 electron. A positive imbalance makes Vzz more positive, but uneven p orbitals, which aren't counted, often outweigh it.", "At Fe1, Fe2, Fe3, Rh1, Rh2 and Rh3, a coarser mesh of k-points may change the gradient by up to a quarter, or by 0.04 × 10²¹ V/m² where it is small.", "The remaining notes are on the crystal's structure and ground state.", "The ground state leaves out spin–orbit coupling, which is strong on Rh, and can change or remove the moments, and with them the order and any gap."]}, "run_times": {"this_property": ["r²SCAN single point with electric field gradients, 2 runs (12 atoms, spin-polarised): 32 s (576 k-points) and 47 s (1,125 k-points) on 16 vCPUs (AMD EPYC).", "r²SCAN single point (12 atoms, 576 k-points, spin-polarised): 39 s on 16 vCPUs (AMD EPYC).", "Together these used 31 vCPU-minutes."]}}